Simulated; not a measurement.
{"formula": "NaTlMnCl4", "space_group": "P2_1/m", "property": "relaxed structure and formation energy", "method": {"name": "r²SCAN+U+rVV10 (U = 1.7 eV on Mn)", "program": "our DFT code", "known_error": "On oxides and halides with a U in our tests, it missed measured formation enthalpies by 0.03 eV per atom and volumes by 2% on average. Its competing phases and elements may have used any of our builds. Put on one zero, their energies agreed within 0.13 meV per atom in nine of ten, but about one magnetic run in fifty ended in another state."}, "notes": ["A learned potential took the relaxation's first steps, and DFT finished it. No distortion of lower symmetry was looked for, except any that an order of spins or orbitals brings, so the crystal may be unstable against one.", "The values with spin–orbit coupling rest on a further run, with no atom moved and the spins started along c. All the others leave it out. In our tests on six compounds, our DFT code and VASP differed by 0.01 eV per atom on average in the coupling's effect on the formation energy.", "The hull is built from a list of measured and predicted phases of these elements, in the same method. Most of those were relaxed by a learned potential and then loosely by DFT, which in a few left the potential's cell as it was.", "The energies of the metals with a U, and of O₂, F₂ and Cl₂, each have a shift that is fitted to measured formation enthalpies.", "A label such as Cl1 counts that element's sites, in the structure's order.", "The formation energy is relative to bcc Na, hcp Tl, Mn's fitted energy and Cl₂'s fitted energy.", "Our list of phases has no other structure of this formula, so none was compared.", "In our tests on five chlorides and bromides, the gap in r²SCAN with a U was up to 1.5 eV too narrow.", "With spin–orbit coupling a gap in r²SCAN+U+rVV10 is usually too narrow, so it needn't be nearer the real one than the gap without.", "r²SCAN+U+rVV10 can choose the wrong magnetic order, or give one to a crystal that really has none."], "values": {"formation_energy_eV_per_atom": -1.57, "energy_above_hull_meV_per_atom": 85, "band_gap_eV": 4.2, "gap_is_direct": false, "least_direct_gap_eV": 4.34, "density_g_per_cm3": 3.74, "volume_Å3_per_atom": 26.89, "magnetic_order": "antiferromagnetic", "kind_of_order_is_decided_in_this_method": true, "net_moment_μB_per_formula_unit": 0.0, "formation_energy_with_spin_orbit_eV_per_atom": -1.542, "band_gap_with_spin_orbit_eV": 3.88, "dimensions_of_bonding": 3, "is_polar": false, "nearest_neighbours_Å": {"Mn–Cl": 2.34, "Na–Cl": 2.77, "Tl–Cl": 3.05}, "neighbours": {"Na": "6 Cl at 2.77 to 2.98 Å [NaCl₆ trigonal prism]", "Tl": "6 Cl at 3.05 to 3.34 Å [2 more Cl at 3.67 Å]", "Mn": "4 Cl (1 at 2.34, 1 at 2.35 and 2 at 2.37 Å) [MnCl₄ tetrahedron, angles 96 to 113°]", "Cl1": "1 Mn at 2.34 Å, 1 Na at 2.77 Å and 1 Tl at 3.05 Å", "Cl2": "1 Mn at 2.35 Å, 1 Na at 2.98 Å and 1 Tl at 3.15 Å", "Cl3": "1 Mn at 2.37 Å, 2 Na at 2.85 and 2.91 Å and 2 Tl at 3.31 and 3.34 Å"}, "shortest_distances_of_other_pairs_Å": {"Na–Mn": 3.49, "Tl–Mn": 3.8}, "lowest_mixture_of_other_formulas": [{"formula": "TlMnCl3", "space_group": "Pnma", "share_of_atoms": 0.714, "formation_energy_eV_per_atom": -1.48, "structure_is_from": "the Materials Project"}, {"formula": "NaCl", "space_group": "Fm-3m", "share_of_atoms": 0.286, "formation_energy_eV_per_atom": -2.091, "structure_is_from": "the Materials Project"}], "energy_above_that_mixture_meV_per_atom": 85}, "structure": {"cell": {"a": 6.756, "b": 6.897, "c": 8.466, "beta": 107.4}, "sites": [["Na", "2e", 0.2168, 0.25, 0.0571], ["Tl", "2e", 0.236, 0.25, 0.5539], ["Mn", "2e", 0.7626, 0.25, 0.174], ["Cl", "2e", 0.5289, 0.25, 0.9068], ["Cl", "2e", 0.574, 0.25, 0.3661], ["Cl", "4f", -0.0071, 0.4942, 0.7813]], "relaxed_in": "r²SCAN+U+rVV10 (U = 1.7 eV on Mn)", "before_relaxation": {"source": "a calculated one from the Alexandria database", "space_group": "P2_1/m", "cell": {"a": 6.974, "b": 7.193, "c": 8.587, "beta": 106.95}, "sites": [["Na", "2e", 0.2131, 0.25, 0.0542], ["Tl", "2e", 0.2473, 0.25, 0.5603], ["Mn", "2e", 0.7557, 0.25, 0.173], ["Cl", "2e", 0.5325, 0.25, 0.9114], ["Cl", "2e", 0.5577, 0.25, 0.3514], ["Cl", "4f", 0.0132, 0.5017, 0.7821]]}}, "notes_on_the_results": {"notes": ["Through its 6 Cl, Na shares faces with 2 Tl, edges with 2 Na and 2 Mn, and corners with 4 Tl and 2 Mn. Through its 6 Cl, Tl shares faces with 2 Na, edges with 2 Tl and 1 Mn, and corners with 4 Na and 4 Mn. Through its 4 Cl, Mn shares edges with 2 Na and 1 Tl, and corners with 2 Na and 4 Tl.", "Occupations of the d shells' natural orbitals, out of 1 for each spin, with U = 1.7 eV on Mn: Mn, majority 1.00 × 2, 0.99 × 3 and minority 0.09, 0.08, 0.07, 0.04 × 2.", "The band gap is indirect, from the zone-boundary point k = (0, 0.5, 0.5) to a point near k = (0.5, 0.37, 0). The least direct gap lies at the zone-boundary point k = (0.5, 0, 0). Here k is in the reciprocal axes of the conventional cell."]}, "run_times": {"relaxation_and_ground_state": ["The learned potential PET-OMat, first guess at the structure, which DFT may not use (14 atoms): 9 s on 4 vCPUs (AMD EPYC).", "Our DFT code, r²SCAN+U+rVV10 single point, 4 runs (14 atoms, spin-polarised): from 16 s (24 k-points, light settings) to 25 s (24 k-points) on 4 vCPUs (Intel Xeon), summing to 80 s.", "Our DFT code, r²SCAN+U+rVV10 single point, 10 runs (spin-polarised, light settings): from 7 s to 20 s (both of those: 28 atoms, 12 k-points) on 16 vCPUs, summing to 2.2 min.", "Our DFT code, r²SCAN+U+rVV10 relaxation, 3 runs (14 atoms, spin-polarised): from 20 s to 38 s (both of those: 120 k-points, 2 steps) on 16 vCPUs (Intel Xeon), summing to 84 s.", "Our DFT code, r²SCAN+U+rVV10 single point with band energies, 3 runs (14 atoms, spin-polarised): from 25 s (3×3×3 k-mesh, bands at 12 k-points) to 73 s (120 k-points, bands at 59 k-points) on 16 vCPUs (Intel Xeon), summing to 2.5 min.", "Our DFT code, r²SCAN+U+rVV10+SOC single point with band energies, 2 runs (14 atoms, 3×3×3 k-mesh): 48 s (bands at 12 k-points) and 48 s (with a search for the band edges over many further k-points) on 16 vCPUs (Intel Xeon).", "Together these used 2.2 vCPU-hours."]}}